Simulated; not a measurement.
{"subject": "cubic BN with Ge on 1.56% of the B sites (1.3×10²¹ cm⁻³)", "series": ["Dopants on 1.56% of the B sites of cubic BN (1.3×10²¹ cm⁻³)", "Ge on B in cubic BN"], "host": {"name": "cubic BN", "space_group": "F-43m", "conventional_vectors_ang": {"a": [3.61, 0.0, 0.0], "b": [0.0, 3.61, 0.0], "c": [0.0, 0.0, 3.61]}, "about": "Its lattice was relaxed beforehand in our DFT code, with r²SCAN.", "conduction_edge_at": "X", "valence_edge_at": "Γ"}, "cell": {"about": "One neutral dopant in a periodic cell with the undoped lattice, so the dopants form an ordered array, all of them substitutional, with no pairs, clusters or compensating defects. It doesn't show whether so much can be dissolved, or how much of it would be active in a real sample. In particular, one neutral dopant can't form a negative DX centre by taking another's electron.", "formula": "B63N64Ge", "nearest_dopants_apart_ang": 10.2, "vectors_ang": [[0.0, 7.219, 7.219], [7.219, 0.0, 7.219], [7.219, 7.219, 0.0]]}, "structure": {"method": "r²SCAN in VASP 6.6.1 (our patched build), on a k-mesh of 3×3×3, through Γ, with our own optimiser. PBEsol first relaxed 6 starts with no symmetry in a cell of 64 atoms: the dopant on its site, with its neighbours moved out or in, with a bond broken in either of two ways, and shaken. r²SCAN then relaxed the lowest few there, each with the symmetry that it nearly had, and the best once more with no symmetry and a bond stretched. The lowest, and up to three others that might be lower at this concentration, were then relaxed in this cell. A form with less symmetry is taken only if it's lower by about 0.03 eV. In r²SCAN, a dopant whose valence differs from the replaced atom's began with a moment, and unless one is given lost it, or was lower without it. A hybrid's own relaxation, which wasn't run, might trap a carrier that this leaves free.", "site": "B site, beside 4 N", "point_group": "-43m", "keeps_the_site's_symmetry": true, "dopant's_move_ang": 0.0, "bonds_ang": ["N 1.757", "N 1.757", "N 1.757", "N 1.757"], "the_replaced_atom's_bonds_ang": ["N 1.563", "N 1.563", "N 1.563", "N 1.563"], "atoms_near_the_dopant_ang": ["Ge 0.000 0.000 0.000", "N 1.014 -1.014 -1.014", "N 1.014 1.014 1.014", "N -1.014 -1.014 1.014", "N -1.014 1.014 -1.014", "B 1.850 1.850 0.005", "B -1.850 -1.850 0.005", "B 1.850 0.005 1.850", "B -0.005 -1.850 1.850", "B -1.850 0.005 -1.850", "B -0.005 1.850 -1.850", "B 0.005 1.850 1.850", "B -1.850 -0.005 1.850", "B -1.850 1.850 -0.005", "B 0.005 -1.850 -1.850", "B 1.850 -0.005 -1.850", "B 1.850 -1.850 -0.005", "N 2.711 0.902 -0.902", "N -0.902 -2.711 -0.902", "N 2.711 -0.902 0.902", "N 0.902 -2.711 0.902", "N -0.902 -0.902 -2.711", "N 0.902 0.902 -2.711", "N 0.902 -0.902 2.711", "N 0.902 2.711 -0.902", "N -2.711 -0.902 -0.902", "N -0.902 0.902 2.711", "N -0.902 2.711 0.902", "N -2.711 0.902 0.902", "B 0.000 0.000 3.618", "B 0.000 3.618 0.000", "B -3.618 0.000 0.000", "B 3.618 0.000 0.000", "B 0.000 -3.618 0.000", "B 0.000 0.000 -3.618", "N 2.725 2.725 0.903", "N -2.725 -2.725 0.903", "N 2.725 0.903 2.725", "N -0.903 -2.725 2.725", "N -2.725 0.903 -2.725", "N -0.903 2.725 -2.725", "N 0.903 2.725 2.725", "N -2.725 -0.903 2.725", "N -2.725 2.725 -0.903", "N 0.903 -2.725 -2.725", "N 2.725 -0.903 -2.725", "N 2.725 -2.725 -0.903"]}, "lattice_strain": {"method": "r²SCAN in VASP 6.6.1 (our patched build): the doped cell's stress, less the undoped cell's and corrected for the plane waves' cutoff and the forces left on its atoms, over the host's stiffness. This is the strain that would free the cell, to first order, averaged over the dopant's orientations. It includes the free carriers' own effect. The bands below are at the undoped lattice, and the gap's further change is the undoped host's under this strain, in r²SCAN.", "known_error": "Against measured lattices, for 17 dopants in Si, Ge, diamond, GaAs, GaSb and two oxides, the median error in the strain over the dopants' density was 0.25 Å³, or 9%, with every sign right, which passed our check. In those oxides, Nb's in SrTiO₃ was 1% too large, and Sn's in In₂O₃ 37% too small. It has no layered host.", "mean_linear_strain_percent": 0.456, "linear_strain_over_the_dopants'_density_ang3": 3.43, "gap's_further_change_eV": -0.018}, "bands": {"method": "Each method is a self-consistent run in VASP 6.6.1 (our patched build) on the structure above, with a Gaussian smearing of 0.08 eV and no spin–orbit coupling. Our own script unfolds its orbitals by projecting them on the host's Bloch states. A doped cell's band edge is where most of the weight of the host's edge state has gone, so the dopant's own states may lie in the gap beyond it. Where the dopant splits degenerate states, an edge or valley is the mean of those that fold onto one k-point of the cell. Changes are from the same cell with no dopant, and an edge's own shift is against the mean potential at the cores of the host's atoms beyond the dopant's neighbours. A share on an atom is that of the weight within all the atoms' spheres. Carriers count as free where over half of their orbital (or 35%, if that gives a whole number of them) lies on the host's few states nearest the edge, or nearly all on its nearest dozen, and the edge itself holds some. Two filled orbitals that share one such state evenly count as one. The plane waves reach 430 eV, with the PAW files B_GW, Ge_d_GW and N_GW. The undoped host's Fermi surface for that many carriers comes from fine k-meshes of its primitive cell, in the same method, at 0 K, and gives the rigid bands' values. The unfolded band's shift and slope at 2 pairs of k-points then give the values with the dopant, and those with the same carriers in a uniform background in its place. Those points lie away from the array's Bragg planes, on HSE06's surface for the nearest of 0.5, 1, 2 or 3 carriers in the cell. An ordered array also slows an orbital just by mixing in the host's states that it folds nearby, as a random alloy wouldn't. So the slope is divided by that which the same mixture of up to 14 of the nearest would have in the rigid bands. The Fermi level and the edges keep the array's repulsion between those states, except among nearly level ones, whose mean is taken. The optical mass is ne²/ε₀ωp², with ωp unscreened, so a measured plasma edge lies lower by about √ε∞. It has no enhancement by phonons. None of these functionals has the carriers' dynamical screening, which narrows a real doped crystal's gap, and only the hybrid has part of their exchange.", "known_error": "The masses missed our check against measured plasma energies: for 10 pairs of host and dopant, HSE06's median error was 32%, and the meta-GGAs' 19 to 34%. In HSE06, Mo in In₂O₃ got no mass, and counts as a miss. P in Ge was within 1%, Sn in In₂O₃ about 10% too light, C in GaAs 45% too heavy, and Nb in SrTiO₃ 65% too light. Two labs' masses for Al in ZnO themselves differ by a factor of 1.8. The rise of the absorption edge, or of the Fermi level over the valence edge, missed our check: for 10 donors in oxides and GaN, HSE06's was always above the measured one, by a median of 0.24 eV, or 82%, and the meta-GGAs' by 0.23 to 0.29 eV. It had the right order in 39 of the 41 pairs of one lab's samples that differ by over 0.05 eV. The gap's narrowing by carriers missed our check: for Si in β-Ga₂O₃ and Zn in GaAs, HSE06 gave only about 12% of that inferred from measurements, and the meta-GGAs about 5%. In our tests on F in ZnO and Al in Si, a cutoff of 620 eV with finer grids moved the meta-GGAs' change of gap, Fermi level and mass by at most 1%. For Al in 54 atoms of Si, a finer k-mesh moved HSE06's by 3%, 1% and under 1%. The array's shape matters. For 147 dopants in two shapes of cell, scaled to one concentration, r²SCAN's change of gap differed by a median of 0.012 eV (28% of it), and for one in ten by over 0.04 eV, or more than its own size. Between two shapes of cell, for 120 donors and acceptors in r²SCAN, the dopant's effect on the Fermi level differed by a median of 0.006 eV (2% of its depth), and for one in ten by over 0.04 eV (9%). Its effect on the mass differed by under 4% of the mass for nine in ten.", "HSE06, a screened hybrid": {"k_mesh": "2×2×2, through Γ", "spin": "It was run without spin.", "outcome": "Each dopant gives 1 free electron to the host's conduction band, or 1.3×10²¹ cm⁻³.", "undoped_gap_eV": 5.786, "gap_change_eV": -0.148, "conduction_edge": {"shift_eV": -0.187, "weight_kept_percent": 98, "on_the_dopant_percent": 6.1}, "valence_edge": {"shift_eV": -0.04, "weight_kept_percent": 99, "on_the_dopant_percent": 0.3}, "free_electrons": {"with_the_dopant": {"fermi_level_above_the_conduction_edge_eV": 0.497, "fermi_level_above_the_valence_edge_eV": 6.136, "optical_mass_in_electron_masses": 0.404, "unscreened_plasma_energy_eV": 2.13}, "undoped_in_a_uniform_background": {"gap_change_eV": -0.063, "fermi_level_above_the_conduction_edge_eV": 0.505, "optical_mass_in_electron_masses": 0.4, "unscreened_plasma_energy_eV": 2.14}, "undoped_with_rigid_bands": {"fermi_level_above_the_conduction_edge_eV": 0.494, "optical_mass_in_electron_masses": 0.407, "unscreened_plasma_energy_eV": 2.12, "states_at_the_fermi_level_per_eV_cm3": 4.2e+21}}, "band_at_the_fermi_surface": {"slope_over_the_undoped_band's": 1.01, "at_each_pair_of_k_points": [1.01, 1.0], "with_only_the_seven_nearest_put_down_to_the_array": 1.0, "with_the_array's_own_slowing": 0.99, "weight_kept_percent": 97, "on_the_dopant_percent": 6.4, "mostly_in_its_shell": "p", "on_the_replaced_atom_when_undoped_percent": 0.9}}, "r²SCAN, a meta-GGA": {"k_mesh": "6×6×6, through Γ", "spin": "It was run without spin.", "outcome": "Each dopant gives 1 free electron to the host's conduction band, or 1.3×10²¹ cm⁻³.", "undoped_gap_eV": 4.991, "gap_change_eV": -0.095, "conduction_edge": {"shift_eV": -0.134, "weight_kept_percent": 98, "on_the_dopant_percent": 6.1}, "valence_edge": {"shift_eV": -0.039, "weight_kept_percent": 99, "on_the_dopant_percent": 0.3}, "free_electrons": {"with_the_dopant": {"fermi_level_above_the_conduction_edge_eV": 0.473, "fermi_level_above_the_valence_edge_eV": 5.369, "optical_mass_in_electron_masses": 0.421, "unscreened_plasma_energy_eV": 2.09}, "undoped_in_a_uniform_background": {"gap_change_eV": -0.011, "fermi_level_above_the_conduction_edge_eV": 0.481, "optical_mass_in_electron_masses": 0.416, "unscreened_plasma_energy_eV": 2.1}, "undoped_with_rigid_bands": {"fermi_level_above_the_conduction_edge_eV": 0.48, "optical_mass_in_electron_masses": 0.417, "unscreened_plasma_energy_eV": 2.1, "states_at_the_fermi_level_per_eV_cm3": 4.4e+21}, "rigid_bands'_change_with_spin_orbit_coupling": {"fermi_level's_depth_eV": 0.0, "optical_mass_percent": 0}}, "band_at_the_fermi_surface": {"slope_over_the_undoped_band's": 0.99, "at_each_pair_of_k_points": [0.99, 0.99], "with_only_the_seven_nearest_put_down_to_the_array": 0.99, "with_the_array's_own_slowing": 0.98, "weight_kept_percent": 97, "on_the_dopant_percent": 6.4, "mostly_in_its_shell": "p", "on_the_replaced_atom_when_undoped_percent": 0.9}}, "TASK, a meta-GGA made for band gaps": {"k_mesh": "6×6×6, through Γ", "spin": "It was run without spin.", "outcome": "Each dopant gives 1 free electron to the host's conduction band, or 1.3×10²¹ cm⁻³.", "undoped_gap_eV": 5.445, "gap_change_eV": -0.116, "conduction_edge": {"shift_eV": -0.153, "weight_kept_percent": 98, "on_the_dopant_percent": 6.2}, "valence_edge": {"shift_eV": -0.037, "weight_kept_percent": 99, "on_the_dopant_percent": 0.3}, "free_electrons": {"with_the_dopant": {"fermi_level_above_the_conduction_edge_eV": 0.502, "fermi_level_above_the_valence_edge_eV": 5.83, "optical_mass_in_electron_masses": 0.4, "unscreened_plasma_energy_eV": 2.14}, "undoped_in_a_uniform_background": {"gap_change_eV": -0.031, "fermi_level_above_the_conduction_edge_eV": 0.51, "optical_mass_in_electron_masses": 0.395, "unscreened_plasma_energy_eV": 2.15}, "undoped_with_rigid_bands": {"fermi_level_above_the_conduction_edge_eV": 0.508, "optical_mass_in_electron_masses": 0.396, "unscreened_plasma_energy_eV": 2.15, "states_at_the_fermi_level_per_eV_cm3": 4.1e+21}}, "band_at_the_fermi_surface": {"slope_over_the_undoped_band's": 0.99, "at_each_pair_of_k_points": [0.99, 0.99], "with_only_the_seven_nearest_put_down_to_the_array": 0.99, "with_the_array's_own_slowing": 0.98, "weight_kept_percent": 97, "on_the_dopant_percent": 6.5, "mostly_in_its_shell": "p", "on_the_replaced_atom_when_undoped_percent": 0.9}}, "LAK, a meta-GGA made for gaps and bonding": {"k_mesh": "6×6×6, through Γ", "spin": "It was run without spin.", "outcome": "Each dopant gives 1 free electron to the host's conduction band, or 1.3×10²¹ cm⁻³.", "undoped_gap_eV": 5.527, "gap_change_eV": -0.115, "conduction_edge": {"shift_eV": -0.151, "weight_kept_percent": 98, "on_the_dopant_percent": 6.2}, "valence_edge": {"shift_eV": -0.037, "weight_kept_percent": 99, "on_the_dopant_percent": 0.3}, "free_electrons": {"with_the_dopant": {"fermi_level_above_the_conduction_edge_eV": 0.461, "fermi_level_above_the_valence_edge_eV": 5.873, "optical_mass_in_electron_masses": 0.429, "unscreened_plasma_energy_eV": 2.07}, "undoped_in_a_uniform_background": {"gap_change_eV": -0.022, "fermi_level_above_the_conduction_edge_eV": 0.468, "optical_mass_in_electron_masses": 0.424, "unscreened_plasma_energy_eV": 2.08}, "undoped_with_rigid_bands": {"fermi_level_above_the_conduction_edge_eV": 0.467, "optical_mass_in_electron_masses": 0.425, "unscreened_plasma_energy_eV": 2.08, "states_at_the_fermi_level_per_eV_cm3": 4.5e+21}}, "band_at_the_fermi_surface": {"slope_over_the_undoped_band's": 0.99, "at_each_pair_of_k_points": [0.99, 0.99], "with_only_the_seven_nearest_put_down_to_the_array": 0.99, "with_the_array's_own_slowing": 0.98, "weight_kept_percent": 97, "on_the_dopant_percent": 6.6, "mostly_in_its_shell": "p", "on_the_replaced_atom_when_undoped_percent": 1.0}}, "agreement": "The methods agree on the number of free carriers. At the undoped lattice the gap narrows in HSE06, r²SCAN, TASK and LAK. Against the rigid bands', the optical mass changes by no more than 8% in HSE06, r²SCAN, TASK and LAK."}, "run_times": ["PBEsol relaxation of a doped cell in VASP, 6 runs (64 atoms): 154 to 214 s each on 8 vCPUs (AMD EPYC).", "r²SCAN relaxation of a doped cell in VASP (64 atoms): 414 s on 8 vCPUs (AMD EPYC).", "r²SCAN relaxation of a doped cell in VASP (64 atoms): 1,070 s on 32 vCPUs (Intel Xeon).", "r²SCAN relaxation of a doped cell in VASP (128 atoms): 761 s on 16 vCPUs (Intel Xeon).", "r²SCAN bands of the doped cell in VASP (128 atoms): 745 s on 32 vCPUs (AMD EPYC).", "r²SCAN stress of the doped cell in VASP (128 atoms): 846 s on 32 vCPUs (AMD EPYC).", "r²SCAN stress of the undoped cell in VASP (128 atoms): 703 s on 32 vCPUs (AMD EPYC).", "r²SCAN bands of the undoped cell in VASP (128 atoms): 679 s on 32 vCPUs (AMD EPYC).", "r²SCAN bands of the undoped cell with carriers in a uniform background in VASP (128 atoms): 748 s on 32 vCPUs (AMD EPYC).", "TASK bands of the doped cell in VASP (128 atoms): 899 s on 32 vCPUs (AMD EPYC).", "TASK bands of the undoped cell in VASP (128 atoms): 832 s on 32 vCPUs (AMD EPYC).", "TASK bands of the undoped cell with carriers in a uniform background in VASP (128 atoms): 602 s on 32 vCPUs (Intel Xeon).", "LAK bands of the doped cell in VASP (128 atoms): 770 s on 32 vCPUs (AMD EPYC).", "LAK bands of the undoped cell in VASP (128 atoms): 751 s on 32 vCPUs (AMD EPYC).", "LAK bands of the undoped cell with carriers in a uniform background in VASP (128 atoms): 1,234 s on 32 vCPUs (AMD EPYC).", "HSE06 bands of the doped cell in VASP (128 atoms): 3,941 s on 32 vCPUs (AMD EPYC).", "HSE06 bands of the undoped cell in VASP (128 atoms): 2,325 s on 32 vCPUs (Intel Xeon).", "HSE06 bands of the undoped cell with carriers in a uniform background in VASP (128 atoms): 2,812 s on 32 vCPUs (Intel Xeon)."]}